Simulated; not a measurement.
{"material": "amorphous B₅₅N₂₁H₁₇Si₇ at 1.953 g/cm³", "nominal_atomic_percent": {"B": 55.0, "H": 17.0, "N": 21.0, "Si": 7.0}, "how_its_cells_were_made": "Learned potentials (NEPs) cooled 6 melts of about 114 atoms (starting temperature 3100 to 3200 K) at 6.7 to 28 K/ps, at the stated density. Of several coolings of each, the amorphous one of lowest energy was annealed by the learned potential PET-MAD. The amorphous ones were 2 from NEP89. VASP, in r²SCAN+rVV10 without spin, then relaxed each glass's atoms at 0 K. Springs hindered gas molecules from forming while it was hot. The density is an input. So fast a quench leaves far more dangling bonds than a real film has, and the composition may really crystallise or unmix.", "caution": "Some of these results are doubtful; see the notes after them.", "cell": "Number 2 of 2. One cell's values scatter about the glass's.", "atoms_in_the_cell": {"B": 62, "H": 20, "N": 24, "Si": 8}, "structure": {"method": "A learned potential's quench, last relaxed in r²SCAN+rVV10 by our DFT code.", "cubic_cell_side_angstrom": 10.208, "positions_angstrom": {"B": [[7.5, 5.89, 10.2], [4.96, 3.94, 4.04], [0.01, 9.23, 7.42], [8.02, 9.66, 0.94], [5.29, 5.91, 1.88], [6.05, 7.73, 5.43], [9.05, 4.38, 7.29], [2.21, 4.81, 7.26], [2.73, 2.54, 8.81], [7.74, 4.26, 0.61], [8.81, 6.87, 5.74], [8.21, 8.89, 3.89], [4.52, 4.24, 7.95], [3.9, 6.68, 2.79], [4.05, 0.67, 2.77], [10.05, 4.23, 5.8], [4.05, 9.69, 8.87], [5.97, 3.43, 0.66], [10.02, 3.83, 8.7], [10.21, 5.11, 9.96], [6.75, 9.62, 8.94], [7.11, 6.31, 5.72], [1.12, 6.17, 7.45], [1.39, 3.58, 6.29], [7.12, 6.37, 1.6], [6.43, 6.58, 4.15], [6.96, 0.86, 7.05], [2.94, 0.88, 4.92], [9.2, 7.46, 4.12], [8.77, 8.63, 5.5], [9.86, 5.85, 6.55], [6.53, 8.37, 3.79], [1.47, 3.36, 8.06], [2.86, 9.94, 0.85], [6.15, 4.83, 9.69], [0.37, 9.49, 1.02], [7.1, 9.15, 5.28], [1.21, 5.33, 5.92], [9.31, 3.65, 0.16], [2.37, 10.01, 7.02], [8.14, 6.05, 4.29], [10.17, 2.94, 7.13], [6.95, 3.78, 2.05], [5.16, 5.66, 3.53], [4.66, 4.86, 0.65], [0.67, 10.1, 5.15], [5.78, 6.37, 0.33], [6.18, 9.71, 2.86], [7.5, 7.84, 6.45], [4.57, 0.96, 6.97], [1.62, 0.21, 2.95], [1.24, 4.98, 8.75], [7.24, 3.19, 3.59], [5.27, 4.21, 2.22], [2.83, 4.64, 0.82], [9.33, 9.91, 3.09], [9.87, 5.61, 8.29], [1.62, 9.16, 9.2], [5.32, 2.24, 8.81], [7.68, 7.21, 3.07], [1.63, 5.68, 0.14], [8.82, 6.52, 9.39]], "H": [[7.41, 7.87, 7.65], [1.73, 5.81, 4.96], [3.87, 3.89, 4.54], [4.02, 7.86, 2.94], [9.72, 2.58, 0.56], [3.97, 5.97, 6.94], [2.87, 6.25, 2.37], [6.99, 9.76, 7.73], [4.95, 7.83, 5.89], [0.11, 7.37, 3.71], [1.61, 7.22, 7.6], [5.33, 7.34, 10.04], [2.44, 2.83, 2.08], [1.78, 6.85, 0.08], [3.9, 2.52, 5.75], [2.62, 1.62, 9.55], [1.99, 2.92, 5.5], [4.44, 3.4, 2.74], [8.82, 1.69, 5.14], [3.97, 6.09, 3.97]], "N": [[9.77, 9.72, 6.1], [6.08, 3.12, 4.54], [4.12, 1.52, 5.64], [4.02, 0.36, 1.39], [3.66, 5.07, 7.26], [0.45, 8.89, 9.96], [5.41, 9.75, 9.41], [5.8, 2.13, 0.0], [2.93, 9.38, 9.73], [6.61, 0.31, 5.71], [7.94, 9.45, 9.69], [2.1, 3.67, 1.61], [5.79, 1.55, 7.61], [1.36, 9.43, 7.81], [5.33, 0.61, 3.38], [1.62, 9.98, 1.6], [9.3, 9.7, 1.64], [4.07, 2.98, 8.53], [3.74, 10.15, 7.52], [1.97, 0.24, 5.72], [2.82, 0.83, 3.52], [0.46, 10.15, 3.76], [5.94, 4.54, 8.24], [6.77, 10.02, 1.58]], "Si": [[9.25, 8.47, 9.02], [7.14, 4.87, 7.08], [0.51, 4.42, 1.69], [9.27, 4.33, 3.92], [8.99, 1.32, 6.65], [5.54, 0.51, 0.62], [8.75, 2.05, 3.4], [5.73, 1.43, 4.77]]}}, "density": {"method": "It's an input.", "g_per_cm3": 1.95}, "pressure": {"method": "The static pressure at that density, in r²SCAN+rVV10 by our DFT code.", "known_error": "It was within 1.5 GPa of VASP's in 19 films. It depends on the quench, and isn't a prediction of a deposited film's stress.", "gpa": 0.0}, "thermal_conductivity": {"method": "Calculated by the harmonic theory of Allen and Feldman, in r²SCAN+rVV10 without spin, by our plane-wave PAW DFT code. That relaxed the cell's atoms again at its volume, to 0.003 eV/Å, and found its force constants by perturbation theory, at 500 eV and the k-point (¼, ¼, ¼). They were interpolated to 4×4×4 wavevectors. The long-ranged forces of the Born charges are left out in this cell, and the levels there are smeared by 0.05 eV. A mode's diffusivity sums its couplings to the others by the heat flux, and we gave that sum's delta function a Gaussian's standard deviation of 2.1 meV, which is four spacings of the lower half of the modes. The modes have Bose–Einstein statistics, and the structure is frozen at every temperature. Anharmonicity, the long free paths of sound waves, any electrons' heat and a film's interfaces are left out.", "known_error": "It failed its check, and can read far too low. For 17 films of silicon nitride, silicon and carbon at room temperature, it gave a median 0.7 of the measured value, and 0.4 to 1.0 for eight in ten. It told them apart no better than one constant does. Hydrogenated silicon came out at a third of the measured value, and a bulk diamond-like carbon at under a tenth. Three carbon films read 0.8 to 1.5 at room temperature, and 0.4 to 0.9 at 100 K.", "cautions": ["Some of these results are doubtful; see the notes after them."], "at_300_k_w_per_m_k": 1.03, "along_x_y_and_z_at_300_k_w_per_m_k": [1.27, 0.592, 1.23], "by_temperature_w_per_m_k": {"100 K": 0.371, "150 K": 0.583, "200 K": 0.762, "250 K": 0.91, "300 K": 1.03, "400 K": 1.21, "500 K": 1.32, "600 K": 1.39}, "notes_on_the_results": {"cautions": ["In this cell, halving or doubling the Gaussian changes the value at 100 K by 15%.", "Its response to a field was very uneven, or off by over 10% by the program's estimate, so it was run again without the field."]}}, "notes_on_the_results": {"caution": ["Some or all of this glass's cells have partly unmixed, into domains about as wide as a cell. So the values can depend on the cell's size, and needn't be a uniform glass's."], "remarks": ["4 of the 6 melts ended with crystallites or stacked layers, and are left out."]}, "run_times": ["r²SCAN+rVV10 relaxation, perturbation theory with a field and Allen–Feldman sums in our DFT code (114 atoms): 621 s on 16 vCPUs (AMD EPYC).", "r²SCAN+rVV10 relaxation, perturbation theory and Allen–Feldman sums in our DFT code (114 atoms): 438 s on 16 vCPUs (AMD EPYC)."]}